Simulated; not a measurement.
{"formula": "Cr4Ir5Zn", "space_group": "P4/mmm", "property": "orbital make-up of the electronic states", "method": {"name": "r²SCAN, with Löwdin's projections of the states", "program": "our DFT code", "known_error": "In our tests on 61 crystals, our DFT code and VASP agreed within 0.05 eV on a centre and 1 point on a share nine times in ten, but another choice of orbitals often changes a share by 10 to 60% of itself, and typically moves a centre by 0.1 eV, or by 0.3 for an early metal's d and 0.7 for a metal's p."}, "notes": ["Our DFT code projects the states on free atoms' orbitals, made orthogonal by Löwdin's method, and our own script averages over energy, so counts and shares are approximate.", "A shell's centre is the mean energy of the middle 80% of its filled states, over all its element's atoms, and its marks are the means around their 10% and 90% points. Its count includes its share of the bonds, so a formally empty shell has one too.", "In our tests against measurement (in arXiv:1505.05245 and arXiv:2007.11150), r²SCAN put the d states of Zn and Cd 1.6 to 3.2 eV too high.", "Energies are from the Fermi level, and states are counted down to −12 eV, or −17 for Cr 3d and Zn 3d. A shell may have gaps between its marks, so its centre is a mean and needn't be a level. Weight in a distant band can pull a mark far out, and the centre too.", "Densities of states are of both spins, and are converged to about 5%, except beside narrow peaks and in dips. Those at the Fermi level are averaged over about 0.1 eV, so beside a steep edge they take in its tail.", "The rest of the states lies in shells that aren't named, such as most elements' outer s, or in no orbital, as between the atoms. Most metals' empty p shells aren't projected on, so their neighbours' counts and shares take in part of that weight.", "These states are calculated without spin–orbit coupling, which would split Ir 5d.", "The remaining notes are on the crystal's structure and ground state.", "r²SCAN puts the magnetic metals Cr, Fe and Co too low in energy beside many of their compounds, so one that has been made can seem unstable, most of all where that element is among its competing phases.", "r²SCAN can give a metal moments that are too large, or that the real one lacks, and can choose the wrong order.", "r²SCAN's large moments on Cr made several metals' volumes over 5% too large in our tests."], "values": {"filled_shells": {"Cr 3d": {"electrons_per_atom": 5.0, "centre_eV": -2.08, "lower_mark_eV": -4.9, "upper_mark_eV": -0.4}, "Ir 5d": {"electrons_per_atom": 8.0, "centre_eV": -3.13, "lower_mark_eV": -5.4, "upper_mark_eV": -0.8}, "Zn 3d": {"electrons_per_atom": 9.9, "centre_eV": -7.28, "lower_mark_eV": -7.8, "upper_mark_eV": -6.0}}, "states_at_the_fermi_level_per_eV_per_atom": 0.96, "mean_states_per_eV_per_atom_in_ranges_from_the_fermi_level": {"−1.5 to 0 eV": 1.26, "−0.3 to 0 eV": 1.04, "0 to 0.3 eV": 0.72, "0 to 1.5 eV": 0.55}, "shares_at_the_fermi_level_percent": {"Cr 3d": 43, "Ir 5d": 40, "the rest": 17}, "states_at_the_fermi_level_per_eV_per_atom_of_its_element": {"Cr 3d": 1.03, "Ir 5d": 0.77, "Zn 3d": 0.017}}, "structure": {"cell": {"a": 2.736, "c": 18.165}, "sites": [["Cr", "2g", 0, 0, 0.1006], ["Cr", "2g", 0, 0, 0.3029], ["Ir", "1c", 0.5, 0.5, 0], ["Ir", "2h", 0.5, 0.5, 0.2013], ["Ir", "2h", 0.5, 0.5, 0.3987], ["Zn", "1b", 0, 0, 0.5]], "relaxed_in": "r²SCAN", "starting_structure": "a calculated one from the Alexandria database"}, "ground_state": {"method": "r²SCAN", "program": "our DFT code", "energy_above_hull_meV_per_atom": 17, "magnetic_order": "antiferromagnetic"}, "notes_on_the_results": {"notes": ["Within 1.5 eV of the Fermi level the density of states, per eV and atom and averaged over about 0.1 eV, is highest (1.66) at −0.60 eV. Within 1.5 eV of the Fermi level it is lowest (0.41) at +0.70 eV."]}, "run_times": {"this_property": ["Our DFT code, r²SCAN single point with density of states (20 atoms, 9×9×9 k-mesh, 17×17×17 k-mesh for the density of states, spin-polarised): 3.0 min on 16 vCPUs (AMD EPYC)."]}}